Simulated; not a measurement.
{"formula": "Ba2MgAu4Sb3", "space_group": "P-4m2", "property": "Mössbauer parameters", "of": {"nucleus": "197Au"}, "method": {"name": "r²SCAN+rVV10", "program": "dft", "known_error": "Those of linear gold(I) were 11 to 38% too small, and those of square-planar gold(III) up to 1.9 mm/s off, most of all where the measured one is near zero."}, "notes": ["Spin–orbit coupling is left out, which can move the gradients at and beside Au and Sb. In our tests it moved some heavy elements' by next to nothing, and Bi's in Bi₂Se₃ by over half.", "The line was fitted to shifts from −1.47 to +2.45 mm/s, so one outside that range may be further off."], "structure": {"cell": {"a": 4.747, "c": 11.381}, "sites": [["Ba", "2g", 0, 0.5, 0.2644], ["Mg", "1a", 0, 0, 0], ["Au", "1c", 0.5, 0.5, 0.5], ["Au", "1d", 0, 0, 0.5], ["Au", "2g", 0, 0.5, 0.8723], ["Sb", "1b", 0.5, 0.5, 0], ["Sb", "2g", 0, 0.5, 0.6321]], "relaxed_in": "r²SCAN+rVV10", "starting_structure": "a calculated one from the Alexandria database"}, "values": {"sites": {"Au1": {"isomer_shift_mm_per_s": null, "quadrupole_splitting_mm_per_s": -1.0, "Vzz_1e21_V_per_m2": -9.46, "asymmetry": 0, "Vzz_axis": "along c"}, "Au2": {"isomer_shift_mm_per_s": null, "quadrupole_splitting_mm_per_s": -0.68, "Vzz_1e21_V_per_m2": -6.45, "asymmetry": 0, "Vzz_axis": "along c"}, "Au3": {"isomer_shift_mm_per_s": null, "quadrupole_splitting_mm_per_s": 1.35, "Vzz_1e21_V_per_m2": 12.7, "asymmetry": 0.16, "Vzz_axis": "at right angles to c"}}}, "ground_state": {"method": "r²SCAN+rVV10", "program": "dft", "energy_above_hull_meV_per_atom": 91, "magnetic_order": "none"}, "notes_on_the_results": {"notes": ["The parameters are for atoms at rest. Velocities are for the γ ray of 77.3 keV. The splitting has the sign of eQVzz, for the ground level's tabulated quadrupole moment Q of +547 mb (Stone, IAEA, INDC(NDS)-0833, 2021). A site's number counts its element's sites in the structure's order.", "At Au1 the isomer shift comes out as +1.47 mm/s.", "At Au2 the isomer shift comes out as +1.66 mm/s.", "At Au3 the isomer shift comes out as +3.52 mm/s.", "By Löwdin's projections in the DFT code, Au1's d orbitals hold 9.70 electrons, and dxy + dx²−y² − (dxz + dyz)/2 − dz² is +0.02, with z along the axis of Vzz; Au2's d orbitals hold 9.70 electrons, and dxy + dx²−y² − (dxz + dyz)/2 − dz² is +0.02, with z along the axis of Vzz; Au3's d orbitals hold 9.70 electrons, and dxy + dx²−y² − (dxz + dyz)/2 − dz² is −0.01, with z along the axis of Vzz. These counts move charge from anions to cations, so they compare only between sites with like neighbours, and to about 0.03 electron. A positive imbalance makes Vzz more positive, but uneven p orbitals, which aren't counted, often outweigh it.", "The isomer shift is against a source in Pt, from the density at the nucleus by a straight line that is fitted to the measured shifts of 12 sites. It misses those by nearly a fifth of their range, so the shift isn't given as a value."]}, "run_times": {"this_property": ["r²SCAN+rVV10 single point with electric field gradients (10 atoms, 1,440 k-points): 4.0 min on 4 vCPUs (Intel Xeon).", "r²SCAN+rVV10 single point with electric field gradients on a coarser k-mesh as a check (10 atoms, 726 k-points): 61 s on 4 vCPUs (Intel Xeon).", "r²SCAN+rVV10 single point (10 atoms, 384 k-points): 39 s on 4 vCPUs (AMD EPYC).", "Together these used 23 vCPU-minutes."]}}